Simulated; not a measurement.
{"formula": "Co3S4", "space_group": "Fd-3m", "property": "relaxed structure and ground state", "method": {"name": "rVV10", "program": "VASP 6.6.1", "in_general": "The crystal is relaxed with density functional theory in VASP, a plane-wave PAW code, using rVV10, a nonlocal van der Waals functional, with spin. DFT starts from a learned potential's guess (PET-MAD or PET-OMat) where that lies near the starting structure, and from the starting structure too where the guess goes far. A few collinear magnetic orders are tried wherever a moment survives, and the relaxation keeps the starting symmetry unless such an order lowers it. All this is at 0 K, for perfectly ordered crystals, without zero-point energy, spin–orbit coupling or a Hubbard U. VASP gives the energies, forces and stresses, and our own optimiser moves the atoms and the cell, with the stress corrected for the finite cutoff.", "caveats": ["This functional's exchange is a GGA's, which makes a magnetic insulator's gap far too narrow, or closes it. In our test rev-vdW-DF2 gave NiCl₂ 1.0 eV, where HSE06 gave 4.2.", "The ground state's runs didn't search the filling of the open d or f shell, so a state of lower energy, perhaps with a gap, may have been missed."]}, "notes": ["This functional's exchange is a GGA's, which makes a magnetic insulator's gap far too narrow, or closes it. In our test rev-vdW-DF2 gave NiCl₂ 1.0 eV, where HSE06 gave 4.2."], "structure": {"origin_choice": 2, "cell": {"a": 9.425}, "sites": [["Co", "8a", 0.125, 0.125, 0.125], ["Co", "16d", 0.5, 0.5, 0.5], ["S", "32e", 0.258, 0.258, 0.258]], "relaxed_in": "rVV10", "starting_structure": "a measured one from the Crystallography Open Database", "before_relaxation": {"space_group": "Fd-3m", "origin_choice": 2, "cell": {"a": 9.401}, "sites": [["Co", "8a", 0.125, 0.125, 0.125], ["Co", "16d", 0.5, 0.5, 0.5], ["S", "32e", 0.26, 0.26, 0.26]]}}, "values": {"volume_Å3_per_atom": 14.95, "density_g_per_cm3": 4.84, "formation_energy_eV_per_atom": -0.478, "band_gap_eV": 0.0, "magnetic_order": "antiferromagnetic", "net_spin_moment_μB_per_formula_unit": 0.0, "largest_atomic_spin_moment_μB": 0.86}, "measured": ["Measured at an unlisted temperature: a = 9.401 Å (Lundqvist and Westgren, Zeitschrift für anorganische und allgemeine Chemie, 1938; COD 1011005). Cells that old were often given in kX units, and so may be 0.2% too short. The relaxed volume is 0.8% larger. In the measured cell, the relaxed fractional coordinates put every atom within 0.04 Å of its measured place."], "notes_on_the_results": {"notes": ["Relaxed Co₃S₄: space group Fd-3m, 14 atoms in the primitive cell, 14.95 Å³ per atom, 4.84 g/cm³", "Neighbours: Co1 has 4 S at 2.17 Å [CoS₄ tetrahedron]. Co2 has 6 S at 2.28 Å [CoS₆ octahedron, angles 86 to 94°]. S has 4 Co (1 at 2.17 and 3 at 2.28 Å). The shortest Co–Co distance is 3.33 Å.", "Formation energy: −0.478 eV per atom, from ferromagnetic hcp Co (space group P6_3/mmc) and orthorhombic S₈ (space group Fddd).", "Magnetism: antiferromagnetic, with no net moment. Spins are opposed in all of the Co1–Co1 pairs at 4.08 Å. The spins form alternating (100) layers, 2.4 Å apart. The moments within atomic spheres, whose radii are about 0.4 of each atom's shortest bond and so grow with it, are Co1 ±0.86 μB.", "This is the lowest state found from 19 collinear starts. On the structure relaxed from parallel spins, rougher runs with fewer k-points give the states these energies in meV per magnetic atom, by the share of Co1–Co1 pairs that are opposed: this order (all at 4.07 Å), −6.1; parallel (0.4 μB on Co), 0; no moments, +9.2. With each relaxed and with the full k-points, this state lies 13.2 meV per magnetic atom below the state without moments. The atoms that count as magnetic here are 1/3 of the Co.", "Band gap (rVV10): none, so it is a metal. The density of states at the Fermi level, averaged over about 0.1 eV, is 0.56 per eV per atom."]}, "run_times": {"this_calculation": ["VASP, rVV10 single point, 41 runs (14 atoms): from 43 s (5×5×5 k-mesh, light settings) to 5.0 min (6×6×6 k-mesh, spin-polarised) on 16 vCPUs, summing to 1.7 h.", "VASP, rVV10 single point, 4 runs (28 atoms, 64 k-points, spin-polarised, light settings): 4.3 to 11 min each on 32 vCPUs, summing to 32 min.", "The learned potential PET-OMat, finite-difference Hessian to precondition DFT's relaxation, 9 runs (14 atoms): 10 to 11 s each on 4 vCPUs (AMD EPYC), summing to 93 s.", "VASP, rVV10 relaxation, 9 runs (14 atoms, 5×5×5 k-mesh, spin-polarised): from 4.3 min (4 steps) to 28 min (7 steps) on 16 vCPUs, summing to 81 min.", "VASP, rVV10 single point with band energies (14 atoms, 6×6×6 k-mesh, bands at 29 k-points, spin-polarised): 5.6 min on 16 vCPUs (AMD EPYC).", "Together these used 67 vCPU-hours."]}}